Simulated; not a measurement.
{"formula": "SrCeMoN4", "space_group": "P2_1/m", "property": "refractive index and optical absorption", "method": {"name": "r²SCAN by independent particles, moved to HSE06's gap, without excitons, local fields, phonons or spin–orbit coupling", "program": "dft", "known_error": "In our tests on 54 crystals with direct gaps over 1.2 eV, it missed the refractive index measured below the gap by 3% on average, while Abbe numbers were about a quarter too high, and absorption near the edge was often only half the measured."}, "notes": ["r²SCAN misplaces the f levels of Ce, so the transitions from or to them are unreliable.", "The onsets share the error of HSE06's gap. In our three tests on gaps that end in an empty f level, HSE06 without spin–orbit coupling lay 0 to 1.1 eV above the measured optical gap.", "Coordinates of k are in the reciprocal axes of the conventional cell.", "The remaining notes are on the crystal's structure and ground state.", "The gap in r²SCAN is typically 20 to 30% too narrow, by our tests."], "caution": "Some of these results are doubtful; see the notes after them.", "structure": {"cell": {"a": 6.028, "b": 5.894, "c": 7.053, "beta": 107.5}, "sites": [["Sr", "2e", 0.213, 0.25, 0.4295], ["Ce", "2e", 0.2963, 0.25, 0.9541], ["Mo", "2e", 0.7556, 0.25, 0.8203], ["N", "2e", 0.9561, 0.25, 0.0685], ["N", "2e", 0.9619, 0.25, 0.6715], ["N", "4f", 0.4511, 0.5068, 0.2083]], "relaxed_in": "r²SCAN", "starting_structure": "a calculated one from the Alexandria database"}, "values": {"refractive_index_at_long_wavelengths": 2.62, "electronic_permittivity": 6.84, "refractive_index_at_589_nm": 3.01, "refractive_index_at_589_nm_by_polarisation": {"nearly perpendicular to the ab plane": 2.65, "along b": 3.08, "at 3° from a": 3.28}, "birefringence_at_long_wavelengths": 0.357, "birefringence_at_589_nm": 0.624, "abbe_number": null, "onset_of_direct_absorption_at_1_per_μm_eV": 2.27, "onset_above_band_gap_eV": 0.0, "onset_of_direct_absorption_at_10_per_μm_eV": 2.5, "direct_absorption_at_589_nm_per_μm": 0, "efficiency_of_an_ideal_solar_cell_0.5_μm_thick_by_direct_absorption_percent": 16.8}, "ground_state": {"method": "r²SCAN", "program": "dft", "energy_above_hull_meV_per_atom": 76, "magnetic_order": "none"}, "notes_on_the_results": {"notes": ["Every transition is moved up by 0.96 eV, which makes the least direct gap 2.27 eV, as in HSE06. That is also its band gap.", "The transition across r²SCAN's least direct gap, at a point near k = (0.46, 0, −0.13), is weak: its Kane energy 2|p|²/m is 0.12 eV, as a mean over polarisations. No transition at that point up to 3.0 eV higher has a mean Kane energy of 1 eV.", "Some polarisation reaches 1 per μm at 2.27 eV, and at 2.59 eV all of them do, a spread of 0.32 eV. The first polarisation lies along b and the last perpendicular to the ab plane, 90° apart.", "Up to 9 eV, the mean ε₂, smoothed by 0.1 eV, has peaks of 7.4 at 2.9 eV, 5.4 at 5.1 eV, 6.8 at 6.3 eV and 6.8 at 7.9 eV.", "The mean index rises by 0.6363 from 656 to 486 nm, for an Abbe number of 3.2, which doesn't count, since the crystal absorbs at or near those wavelengths.", "Sunlight (AM1.5G) offers 9.5 mA/cm² above the band gap of 2.27 eV, of which a film 500 nm thick on a mirror, with no reflection at its front, absorbs 9.3. With only the radiative loss of a perfect absorber with that gap, a film's efficiency would be 16.8%.", "Spin–orbit coupling, which is left out, narrows the band gap by 0.06 eV, and may move the onsets by as much."]}, "run_times": {"this_property": ["HSE06 single point with band energies (14 atoms, 80 k-points, bands at 7 k-points): 5.0 min on 16 vCPUs (Intel Xeon).", "r²SCAN single point with independent-particle optics (14 atoms, 72 k-points, 36-point k-mesh for the optics, 149 bands, k·p interpolation between the k-points): 2.0 min on 4 vCPUs (Intel Xeon).", "r²SCAN single point with independent-particle optics (14 atoms, 72 k-points, 1 k-point for the optics, 64 empty bands): 57 s on 4 vCPUs (Intel Xeon).", "Together these used 91 vCPU-minutes."]}}